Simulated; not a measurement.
{"material": "amorphous SiO₂/largely crystalline HfO₂ with an oxide layer of 50% Pa and 50% Ta, at 3.6×10¹⁴ cations/cm²", "family": "thinner and thicker dipole layers between amorphous silica and largely crystalline hafnia", "design": {"dopant": "Ta", "codopant": "Pa", "share": 50, "cations": 4}, "added_cations_1e14_per_cm2": {"Pa": 1.81, "Ta": 1.81}, "method": "Learned potentials made this structure. NEP89 quenched the two films, and PET-MAD relaxed them, and then, with every mass set to 25 u, melted the middle of the stack at 5000 K, held it at 3200 K for 4.5 ps, cooled it to 1400 K in 9 ps and then to 100 K, and relaxed it. r²SCAN at 500 eV (PAW, Γ point, dipole correction) then relaxed it for up to 12 steps, towards 0.12 eV/Å. Atoms tagged 0 stayed where the potentials put them, and those tagged 2 moved as one body. The undoped stacks' and crystalline oxides' values were calculated beforehand in the DFT code, with the same PAW files. A threshold shift is the vacuum step of a blank, which is the same stack with a layer of HfO₂, less this stack's. The blank's layer has as many cations as this one. What HSE06 adds to the blank is taken from a blank with eight. No cell was tested for whether bonds still join the silica to the hafnia.", "check_against_measurements": "At this dose the method failed its check. With La, Al and Y, mean shifts from the blank were 0.165 V off, where predicting no shift gives 0.166, though the three came out in the measured order. From the stack with no layer, which wasn't the check's zero, they were 0.05 V off. The measured values were interpolated or scaled from other doses, and the other elements and quantities are unchecked at this one. No measured shift was compared for Pa. Measured with Ta alone, in other stacks: about +0.1 V from a cap of unknown dose (Sato et al., VLSI Symposium 2008).", "limits": "There is no silicon channel, gate metal or fixed charge, and the layer was put at the interface by hand. The potentials have no explicit long-range electrostatics. PET-MAD's energies favour large dipoles more than r²SCAN's do, so it probably exaggerates differences between layers. The slab's free faces can set its gap. The melt's height is fixed by an assumed volume for each oxide, which the added thickness mostly repeats.", "note": "This is one small glass. Its step scatters from glass to glass by 0.6 to 1.2 V, depending on the layer, so only the mean of many is a prediction. A state's shares are as the DFT code divides it among the atoms, and another division would give other shares.", "zero_of_the_shifts": "The blank only adds HfO₂ to HfO₂, which should shift nothing, yet its vacuum step lies 0.21 ± 0.05 V from that of the stack with no layer, for an unknown cause. So the zero of these shifts is unsure by about that much, and those from the blank were mostly more negative than the measured ones.", "threshold_shift_of_all_cells_V": {"mean": -0.216, "standard_error": 0.064, "cells": 125, "mean_from_the_stack_with_no_layer": -0.003}, "r2SCAN": {"vacuum_step_hafnia_less_silica_eV": -1.547, "slab_gap_eV": 3.056, "highest_filled_state_shares": {"O": 0.93, "Si": 0.0, "Hf": 0.06, "Ta": 0.0, "Pa": 0.0}, "lowest_empty_state_shares": {"O": 0.1, "Si": 0.0, "Hf": 0.01, "Ta": 0.0, "Pa": 0.89}, "threshold_shift_V": 0.884, "largest_force_left_eV_per_angstrom": 0.116, "dopants": {"Pa": {"effective_coordination_number": 5.16, "oxygen_bond_angstrom": 2.161, "share_of_its_oxygens_on_Si": 0.36, "share_of_its_oxygens_on_Hf": 0.64}, "Ta": {"effective_coordination_number": 5.42, "oxygen_bond_angstrom": 1.966, "share_of_its_oxygens_on_Si": 0.33, "share_of_its_oxygens_on_Hf": 0.75}}, "Si_O_Si_bridges": 40, "oxygens_on_one_Si": 16, "O_O_bonds": 0}, "structure_from_the_learned_potentials": {"cell_angstrom": [10.5, 10.5, 28.0], "elements": "O O O O O O O O O Si O O Si Si O Si Si Si O O O O O O O Si O O O O O Si O O O O O O O O O O Si Si Si O Si O O O Si O O O Si Si O O Si Si Si O Si O Si Si O O Si O Si Si O Hf O O Hf Hf Hf O O Hf Hf O O O O Hf O O O O Hf Hf Hf Hf Hf O O O O Hf Hf O O O Hf O Hf O O O Hf Hf O O Hf O O Hf O Hf O O O Hf Hf O O O O O O Hf O O O O O O O O O O O Ta O O Pa O O O Pa Ta O O O O", "tags": "01101110110101000101001000100111001000011100110111111101000100000100111121112212122111121122111111222112222212221121222222121221111122122212111111111111111111", "positions_angstrom": [[2.528, 2.356, 7.665], [2.45, 7.546, 10.891], [0.323, 7.91, 18.842], [9.384, 2.866, 5.392], [1.832, 3.86, 11.593], [0.135, 5.982, 11.743], [1.773, 5.813, 17.959], [5.701, 1.542, 8.05], [3.826, 2.374, 10.089], [2.397, 8.453, 9.531], [9.777, 0.232, 5.662], [10.481, 4.406, 13.704], [1.121, 2.605, 8.439], [1.694, 6.986, 19.073], [4.651, 5.591, 5.122], [5.046, 5.304, 8.276], [5.757, 1.38, 6.437], [10.09, 9.222, 9.534], [10.267, 6.33, 7.477], [6.582, 2.193, 13.174], [6.161, 8.542, 7.78], [0.676, 4.146, 8.282], [7.374, 9.288, 12.662], [8.3, 8.687, 6.11], [2.06, 7.514, 8.263], [2.782, 2.344, 6.046], [2.672, 1.577, 12.3], [6.246, 7.569, 5.337], [6.214, 5.723, 7.245], [8.943, 9.635, 10.614], [1.199, 9.594, 9.669], [9.553, 6.483, 10.666], [2.756, 3.814, 5.358], [6.211, 10.37, 5.963], [6.39, 2.296, 10.607], [10.495, 1.789, 7.597], [9.468, 9.701, 8.116], [2.093, 6.323, 5.953], [4.251, 1.66, 5.824], [3.916, 9.026, 9.288], [1.279, 2.058, 9.941], [6.353, 8.664, 10.323], [6.706, 8.83, 6.283], [8.045, 3.649, 5.978], [3.03, 0.428, 13.368], [5.932, 5.956, 17.118], [3.29, 5.213, 5.941], [8.252, 7.16, 11.355], [7.72, 4.254, 12.157], [4.925, 6.632, 9.225], [2.463, 2.473, 10.992], [5.53, 4.021, 9.052], [7.38, 3.77, 15.421], [10.193, 7.616, 9.725], [1.117, 7.121, 6.992], [6.437, 3.248, 11.95], [1.428, 1.684, 5.397], [7.371, 4.934, 5.15], [9.78, 4.975, 8.244], [1.027, 4.887, 12.572], [6.162, 5.963, 5.639], [6.855, 2.518, 6.002], [9.676, 9.382, 6.545], [8.59, 4.231, 7.418], [10.389, 1.69, 5.966], [5.343, 8.215, 9.139], [3.717, 4.89, 7.471], [0.492, 8.458, 6.3], [0.989, 9.444, 14.972], [9.17, 5.252, 9.701], [5.315, 2.464, 9.398], [7.704, 8.718, 11.214], [3.541, 9.134, 22.878], [3.572, 4.555, 17.43], [9.034, 3.102, 17.269], [10.289, 5.464, 19.344], [1.792, 2.734, 22.448], [1.793, 7.983, 22.445], [0.118, 4.344, 17.719], [7.044, 6.694, 22.814], [8.753, 7.105, 14.185], [3.541, 5.319, 21.347], [5.292, 7.982, 22.446], [0.18, 0.232, 19.23], [4.258, 3.339, 14.724], [7.062, 8.3, 15.895], [7.168, 5.636, 19.22], [0.046, 0.069, 21.347], [3.334, 0.3, 19.238], [4.376, 0.597, 14.209], [0.04, 3.884, 22.871], [5.291, 9.449, 21.058], [1.961, 1.963, 18.773], [5.337, 1.82, 18.78], [7.266, 4.265, 17.458], [1.705, 9.633, 18.214], [8.976, 1.586, 18.698], [5.374, 3.356, 17.208], [0.043, 6.695, 22.814], [3.544, 1.444, 22.82], [1.793, 4.198, 21.056], [4.303, 5.038, 13.768], [5.465, 7.04, 18.769], [8.794, 9.453, 21.054], [1.794, 1.472, 20.866], [8.796, 6.724, 20.86], [8.792, 2.732, 22.44], [0.043, 9.136, 22.872], [8.18, 9.113, 14.434], [7.039, 3.882, 22.867], [5.289, 1.47, 20.86], [7.043, 1.443, 22.811], [8.898, 6.939, 18.768], [5.266, 7.213, 15.654], [5.292, 6.721, 20.862], [5.435, 0.675, 17.118], [5.29, 2.733, 22.441], [8.792, 4.201, 21.053], [8.798, 1.473, 20.858], [0.042, 5.318, 21.346], [1.795, 6.72, 20.862], [7.042, 0.066, 21.345], [1.803, 0.825, 17.236], [3.542, 3.885, 22.873], [5.107, 4.176, 12.159], [7.041, 5.318, 21.345], [3.542, 0.067, 21.351], [5.044, 8.423, 17.323], [1.795, 0.212, 14.372], [2.899, 8.04, 18.886], [0.139, 2.85, 19.089], [3.667, 2.979, 18.973], [1.795, 9.447, 21.054], [8.794, 7.985, 22.442], [6.781, 0.205, 19.201], [3.542, 6.693, 22.817], [0.043, 1.443, 22.817], [5.29, 4.199, 21.051], [4.015, 5.597, 19.108], [7.043, 9.134, 22.871], [1.233, 8.226, 13.837], [1.868, 3.49, 17.166], [8.963, 5.704, 17.149], [7.134, 0.195, 15.342], [1.486, 8.865, 16.374], [6.839, 9.808, 17.328], [8.56, 0.048, 17.438], [7.312, 8.198, 18.568], [8.32, 5.158, 13.996], [6.157, 5.88, 14.28], [4.212, 7.408, 13.779], [3.184, 9.565, 12.475], [5.799, 1.91, 15.092], [2.676, 7.786, 12.77], [9.931, 9.781, 14.879], [3.785, 5.763, 15.77], [2.361, 5.727, 13.127], [7.178, 2.75, 18.889]]}, "structure_after_r2SCAN": {"cell_angstrom": [10.5, 10.5, 28.0], "elements": "O O O O O O O O O Si O O Si Si O Si Si Si O O O O O O O Si O O O O O Si O O O O O O O O O O Si Si Si O Si O O O Si O O O Si Si O O Si Si Si O Si O Si Si O O Si O Si Si O Hf O O Hf Hf Hf O O Hf Hf O O O O Hf O O O O Hf Hf Hf Hf Hf O O O O Hf Hf O O O Hf O Hf O O O Hf Hf O O Hf O O Hf O Hf O O O Hf Hf O O O O O O Hf O O O O O O O O O O O Ta O O Pa O O O Pa Ta O O O O", "tags": "01101110110101000101001000100111001000011100110111111101000100000100111121112212122111121122111111222112222212221121222222121221111122122212111111111111111111", "positions_angstrom": [[2.528, 2.356, 7.665], [2.502, 7.505, 10.884], [0.492, 7.664, 18.859], [9.384, 2.866, 5.392], [1.919, 3.774, 11.608], [0.226, 5.902, 11.7], [1.951, 5.555, 18.008], [5.701, 1.542, 8.05], [3.871, 2.304, 10.101], [2.417, 8.435, 9.538], [9.777, 0.232, 5.662], [10.581, 4.342, 13.697], [1.121, 2.605, 8.439], [1.867, 6.754, 19.095], [4.651, 5.591, 5.122], [5.046, 5.304, 8.276], [5.757, 1.38, 6.437], [10.109, 9.207, 9.531], [10.267, 6.33, 7.477], [6.609, 2.058, 13.188], [6.161, 8.542, 7.78], [0.676, 4.146, 8.282], [7.401, 9.196, 12.674], [8.3, 8.687, 6.11], [2.06, 7.514, 8.263], [2.782, 2.344, 6.046], [2.7, 1.445, 12.275], [6.246, 7.569, 5.337], [6.214, 5.723, 7.245], [8.956, 9.604, 10.614], [1.218, 9.579, 9.678], [9.615, 6.453, 10.671], [2.756, 3.814, 5.358], [6.211, 10.37, 5.963], [6.453, 2.265, 10.587], [10.495, 1.789, 7.597], [9.468, 9.701, 8.116], [2.093, 6.323, 5.953], [4.251, 1.66, 5.824], [3.932, 9.024, 9.292], [1.302, 2.034, 9.932], [6.382, 8.607, 10.327], [6.706, 8.83, 6.283], [8.045, 3.649, 5.978], [3.108, 0.33, 13.366], [6.111, 5.743, 17.121], [3.29, 5.213, 5.941], [8.316, 7.124, 11.359], [7.815, 4.11, 12.229], [4.925, 6.627, 9.225], [2.505, 2.383, 10.985], [5.516, 4.016, 9.064], [7.524, 3.592, 15.433], [10.237, 7.602, 9.735], [1.117, 7.121, 6.992], [6.513, 3.139, 11.975], [1.428, 1.684, 5.397], [7.371, 4.934, 5.15], [9.78, 4.975, 8.244], [1.115, 4.822, 12.556], [6.162, 5.963, 5.639], [6.855, 2.518, 6.002], [9.676, 9.382, 6.545], [8.59, 4.231, 7.418], [10.389, 1.69, 5.966], [5.354, 8.207, 9.141], [3.717, 4.89, 7.471], [0.492, 8.458, 6.3], [1.07, 9.303, 14.94], [9.184, 5.24, 9.704], [5.348, 2.451, 9.403], [7.736, 8.665, 11.21], [3.731, 8.896, 22.89], [3.723, 4.336, 17.449], [9.181, 2.852, 17.292], [10.454, 5.218, 19.352], [1.982, 2.496, 22.46], [1.982, 7.745, 22.457], [0.28, 4.093, 17.733], [7.234, 6.455, 22.826], [8.859, 6.956, 14.152], [3.731, 5.081, 21.359], [5.482, 7.744, 22.458], [0.379, 0.002, 19.226], [4.419, 3.211, 14.741], [7.217, 8.099, 15.894], [7.354, 5.403, 19.226], [0.235, -0.169, 21.359], [3.546, 0.088, 19.255], [4.441, 0.546, 14.223], [0.23, 3.646, 22.883], [5.481, 9.211, 21.07], [2.14, 1.733, 18.789], [5.485, 1.583, 18.801], [7.426, 4.033, 17.498], [1.869, 9.4, 18.194], [9.129, 1.351, 18.716], [5.546, 3.11, 17.207], [0.233, 6.457, 22.826], [3.733, 1.206, 22.832], [1.982, 3.96, 21.068], [4.393, 4.911, 13.788], [5.656, 6.818, 18.783], [8.984, 9.215, 21.066], [1.984, 1.233, 20.878], [8.985, 6.486, 20.872], [8.982, 2.494, 22.452], [0.233, 8.898, 22.884], [8.265, 8.947, 14.403], [7.229, 3.644, 22.879], [5.479, 1.232, 20.872], [7.233, 1.205, 22.823], [9.079, 6.697, 18.777], [5.416, 7.018, 15.686], [5.482, 6.483, 20.874], [5.601, 0.455, 17.125], [5.48, 2.494, 22.453], [8.981, 3.963, 21.065], [8.988, 1.235, 20.87], [0.231, 5.08, 21.358], [1.984, 6.482, 20.874], [7.232, -0.172, 21.357], [2.057, 0.594, 17.244], [3.732, 3.647, 22.885], [5.189, 4.075, 12.175], [7.231, 5.08, 21.357], [3.732, -0.171, 21.363], [5.212, 8.212, 17.354], [1.888, 0.087, 14.388], [3.058, 7.816, 18.876], [0.303, 2.606, 19.098], [3.836, 2.772, 18.99], [1.985, 9.209, 21.066], [8.983, 7.747, 22.454], [6.978, -0.015, 19.2], [3.732, 6.455, 22.829], [0.232, 1.205, 22.829], [5.48, 3.961, 21.063], [4.215, 5.374, 19.106], [7.232, 8.896, 22.883], [1.38, 8.111, 13.807], [2.033, 3.254, 17.17], [9.133, 5.462, 17.147], [7.236, -0.0, 15.354], [1.49, 8.685, 16.356], [7.019, 9.602, 17.319], [8.746, -0.17, 17.424], [7.51, 7.974, 18.549], [8.425, 5.007, 14.061], [6.285, 5.689, 14.301], [4.358, 7.246, 13.794], [3.334, 9.46, 12.511], [5.906, 1.752, 15.127], [2.831, 7.677, 12.759], [10.018, 9.645, 14.774], [3.922, 5.592, 15.81], [2.456, 5.632, 13.129], [7.33, 2.528, 18.922]]}, "run_times": ["melt and quench of 2 cells with the learned potential PET-MAD, 64 runs (158 atoms): 1,996 to 6,061 s each on 4 vCPUs (AMD EPYC, Intel Xeon).", "r²SCAN relaxation, 128 runs (158 atoms): 222 to 3,724 s each on 16 vCPUs (AMD EPYC, Intel Xeon).", "HSE06 single point, 4 runs (158 atoms): 370 to 707 s each on 16 vCPUs (AMD EPYC, Intel Xeon)."]}